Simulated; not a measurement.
{"formula": "LaFe4B", "space_group": "P6/mmm", "property": "relaxed structure and formation energy", "method": {"name": "r²SCAN", "program": "dft", "known_error": "On magnetic metals in our tests, it missed measured formation enthalpies by 0.08 eV per atom and volumes by 2% on average. Its competing phases and elements may have used any of our builds. Put on one zero, their energies agreed within 0.13 meV per atom in nine of ten, but about one magnetic run in fifty ended in another state."}, "notes": ["A learned potential took the relaxation's first steps, and DFT finished it. No distortion of lower symmetry was looked for, except any that an order of spins or orbitals brings, so the crystal may be unstable against one.", "The hull is built from a list of measured and predicted phases of these elements, in the same method. Most of those were relaxed by a learned potential and then loosely by DFT, which in a few left the potential's cell as it was.", "In our tests the cohesive energies of 22 transition metals missed by 0.4 eV per atom on average, and a compound carries its elements' errors in proportion.", "The states at the Fermi level are averaged over about 0.1 eV.", "A label such as La1 counts that element's sites, in the structure's order.", "Our list of phases has no other structure of this formula, so none was compared.", "r²SCAN puts the magnetic metals Cr, Fe and Co too low in energy beside many of their compounds, so one that has been made can seem unstable, most of all where that element is among its competing phases. In our tests, the formation energies of CoSb, Co₂P, Zr₂Co, HfCo₂, FeGe, FeSi and Cr₃Si lay about 0.1 to 0.2 eV per atom above measured ones, but those of Pt's alloys with Cr or Fe (CrPt₃, FePt, FePt₃ and Fe₃Pt) lay about as far below.", "r²SCAN can give a metal moments that are too large, or that the real one lacks, and can choose the wrong order."], "caution": "Some of these results are doubtful; see the notes after them.", "values": {"formation_energy_eV_per_atom": -0.025, "energy_above_hull_meV_per_atom": 105, "cohesive_energy_eV_per_atom": 4.82, "band_gap_eV": 0.0, "states_at_fermi_level_per_eV_per_atom": 0.59, "unenhanced_sommerfeld_coefficient_mJ_per_K2_per_mol_of_atoms": 1.39, "density_g_per_cm3": 7.35, "volume_Å3_per_atom": 14.04, "magnetic_order": "ferromagnetic", "kind_of_order_is_decided_in_this_method": false, "net_moment_μB_per_formula_unit": 8.64, "dimensions_of_bonding": 3, "is_polar": false, "nearest_neighbours_Å": {"Fe–B": 2.14, "Fe–Fe": 2.54, "La–B": 3.02, "La–Fe": 3.02}, "neighbours": {"La1": "18 Fe (6 at 3.02 and 12 at 3.32 Å) and 2 La at 3.56 Å", "La2": "6 B at 3.02 Å, 12 Fe at 3.02 Å and 2 La at 3.56 Å", "Fe1": "9 Fe (6 at 2.54 and 3 at 3.02 Å) and 3 La at 3.02 Å", "Fe2": "2 B at 2.14 Å (90° apart), 6 Fe (2 at 2.54 and 4 at 2.62 Å) and 4 La (2 at 3.02 and 2 at 3.32 Å) [1 more Fe at 3.02 Å]", "B": "6 Fe at 2.14 Å and 3 La at 3.02 Å [BFe₆La₃ tricapped trigonal prism]"}, "lowest_mixture_of_other_formulas": [{"formula": "Fe", "share_of_atoms": 0.667}, {"formula": "LaB4", "space_group": "P4/mbm", "share_of_atoms": 0.208, "formation_energy_eV_per_atom": -0.623, "structure_is_from": "the Materials Project"}, {"formula": "La", "share_of_atoms": 0.125}], "energy_above_that_mixture_meV_per_atom": 105}, "structure": {"cell": {"a": 5.23, "c": 7.113}, "sites": [["La", "1a", 0, 0, 0], ["La", "1b", 0, 0, 0.5], ["Fe", "2c", "1/3", "2/3", 0], ["Fe", "6i", 0.5, 0, 0.2875], ["B", "2d", "1/3", "2/3", 0.5]], "relaxed_in": "r²SCAN", "before_relaxation": {"source": "a calculated one from the Alexandria database", "space_group": "P6/mmm", "cell": {"a": 5.18, "c": 7.063}, "sites": [["La", "1a", 0, 0, 0], ["La", "1b", 0, 0, 0.5], ["Fe", "2c", "1/3", "2/3", 0], ["Fe", "6i", 0.5, 0, 0.2892], ["B", "2d", "1/3", "2/3", 0.5]]}}, "notes_on_the_results": {"notes": ["The formation energy is relative to double hcp La, ferromagnetic bcc Fe and α-rhombohedral B.", "The relaxed crystal is itself among the listed phases, one built by analogy with a form of ErFe₄B.", "The magnetic order is undecided, since the lowest states are too close to rank with confidence."]}, "run_times": {"relaxation_and_ground_state": ["The learned potential PET-OMat, first guess at the structure, which DFT may not use (12 atoms): 9 s on 4 vCPUs (AMD EPYC).", "r²SCAN single point, 5 runs (12 atoms): from 12 s (384 k-points, light settings) to 30 s (384 k-points, spin-polarised, light settings) on 4 vCPUs (AMD EPYC), summing to 1.7 min.", "r²SCAN single point, 27 runs (spin-polarised): from 9 s (24 atoms, 192 k-points, light settings) to 89 s (12 atoms, 384 k-points, light settings) on 16 vCPUs (AMD EPYC), summing to 12 min.", "r²SCAN relaxation, 3 runs (spin-polarised): from 14 s (12 atoms, 294 k-points, 6 steps) to 65 s (24 atoms, 120 k-points, 8 steps) on 16 vCPUs (AMD EPYC), summing to 93 s.", "r²SCAN single point, 5 runs (12 atoms, spin-polarised, light settings): from 47 s (294 k-points) to 80 s (384 k-points) on 4 vCPUs (AMD EPYC), summing to 5.0 min.", "r²SCAN single point (24 atoms, 192 k-points, spin-polarised, light settings): 24 s on 16 vCPUs (AMD EPYC).", "r²SCAN single point with band energies (12 atoms, 800 k-points, bands at 129 k-points, spin-polarised): 21 s on 16 vCPUs (AMD EPYC).", "Together these used 4.3 vCPU-hours."]}}